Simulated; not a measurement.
{"formula": "LaRuIn5", "space_group": "P4/mmm", "property": "plasma frequency and Fermi velocity", "method": {"name": "r²SCAN", "program": "The DFT code and BoltzTraP2 26.3.1", "known_error": "In our tests on 28 metals, its plasma frequencies missed the measured ones by 13% in the median and were mostly too high, most of all in the magnets Fe and FeSn, at 1.7 and 2.6 times the measured."}, "notes": ["BoltzTraP2 interpolated the bands from 292 irreducible k-points. The sums over the Fermi surface are at 300 K, without spin–orbit coupling. The plasma frequency is Drude's, unscreened. All electrons are taken to have one mean free path λ, which isn't calculated. Correlations that make electrons heavier are left out."], "structure": {"cell": {"a": 4.7, "c": 7.691}, "sites": [["La", "1a", 0, 0, 0], ["Ru", "1b", 0, 0, 0.5], ["In", "1c", 0.5, 0.5, 0], ["In", "4i", 0, 0.5, 0.3103]], "relaxed_in": "r²SCAN", "starting_structure": "a calculated one from the Open Quantum Materials Database"}, "values": {"plasma_frequency_eV": 4.22, "rms_fermi_velocity_1e5_m_per_s": 6.53, "resistivity_times_mean_free_path_1e-16_ohm_m2": 18.8, "lowest_plasma_frequency_eV": 3.78, "highest_plasma_frequency_eV": 4.42, "resistivity_times_mean_free_path_along_best_axis_1e-16_ohm_m2": 16.8, "resistivity_times_mean_free_path_along_worst_axis_1e-16_ohm_m2": 24.5}, "ground_state": {"method": "r²SCAN", "program": "dft", "energy_above_hull_meV_per_atom": 3, "magnetic_order": "none"}, "notes_on_the_results": {"notes": ["The plasma frequency is 4.42 eV in the ab plane and 3.78 along c, with a root mean square of 4.22. On their own k-mesh, these sums have 0.39 states per eV and atom at the Fermi level.", "The resistivity times λ is 16.8 × 10⁻¹⁶ Ω m² in the ab plane and 24.5 along c, with a harmonic mean of 18.8."]}, "run_times": {"this_property": ["r²SCAN single point with band energies, 2 runs (7 atoms, 294 k-points): 18 s (bands at 50 k-points) and 23 s (bands at 126 k-points) on 4 vCPUs (AMD EPYC).", "r²SCAN single point with band energies, 3 runs (7 atoms, 294 k-points): from 9 s (bands at 292 k-points) to 11 s (bands at 320 k-points) on 16 vCPUs (AMD EPYC), summing to 30 s.", "BoltzTraP2, band interpolation and Boltzmann transport, 3 runs (7 atoms, 5 bands): from 6 s (126 irreducible k-points) to 7 s (50 irreducible k-points) on 4 vCPUs (Intel Xeon), summing to 19 s.", "Together these used 12 vCPU-minutes."]}}